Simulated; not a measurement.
{"formula": "C10H12MnN6O2Se2", "space_group": "P2_1/c", "property": "electric field gradients and quadrupole couplings", "method": {"name": "r²SCAN+rVV10", "program": "dft", "known_error": "In our tests on 74 crystals, none a known magnet or with a U, 83 quadrupole couplings lay typically 10% from the measured ones, but small ones can be far off, and in four salts with nearly degenerate d orbitals Fe's Mössbauer splittings were mostly 1.6 to 3 times too large."}, "notes": ["The gradients are for atoms at rest. Vzz is the tensor's principal value of largest size. A coupling is the size of eQVzz/h, for the isotope's tabulated quadrupole moment Q (Stone, IAEA, INDC(NDS)-0833, 2021). A site's number counts its element's sites in the structure's order.", "The gradients are those of the magnetic state, whose order, uneven filling of the orbitals or slight distortion can give a site a gradient or an asymmetry that the structure's symmetry forbids. Where it makes a site's atoms differ, the largest is given. An NQR line leaves out the hyperfine field of that order, which would split it.", "Our tests had no ²H, and no ¹⁴N in a molecule. Where water or a CH₃, NH₃ or NH₄ group turns, a measured coupling is an average, and can be far smaller.", "The remaining notes are on the crystal's structure and ground state.", "Without a U, the gap in r²SCAN+rVV10 of a compound with moments on an open d shell can be several times too narrow.", "r²SCAN+rVV10 can choose the wrong magnetic order, or give one to a crystal that really has none."], "caution": "Some of these results are doubtful; see the notes after them.", "structure": {"cell": {"a": 9.109, "b": 9.346, "c": 10.525, "beta": 116.86}, "sites": [["Mn", "2a", 0, 0, 0], ["C", "4e", 0.0825, 0.1809, 0.4414], ["C", "4e", 0.2299, 0.2349, 0.6765], ["C", "4e", 0.253, 0.0088, 0.5869], ["C", "4e", 0.2945, 0.6482, 0.4414], ["C", "4e", 0.2989, 0.0995, 0.7027], ["O", "4e", 0.1406, 0.562, 0.7192], ["N", "4e", 0.1205, 0.2239, 0.0458], ["N", "4e", 0.1446, 0.0498, 0.456], ["N", "4e", 0.1872, 0.5912, 0.4542], ["H", "4e", -0.0058, 0.2142, 0.3353], ["H", "4e", 0.13, 0.5283, 0.8048], ["H", "4e", 0.2438, 0.6157, 0.7572], ["H", "4e", 0.2635, 0.1864, 0.2608], ["H", "4e", 0.3041, 0.598, 0.0978], ["H", "4e", 0.3868, 0.0671, 0.8087], ["Se", "4e", 0.4554, 0.7336, 0.4178]], "relaxed_in": "r²SCAN+rVV10", "starting_structure": "a measured one from the Crystallography Open Database"}, "values": {"sites": {"Mn": {"Vzz_1e21_V_per_m2": -2.51, "asymmetry": 0.49, "Vzz_axis": "towards a neighbouring N", "isotope": "55Mn", "quadrupole_coupling_size_MHz": 20.0, "highest_NQR_line_MHz": 5.77}, "C1": {"Vzz_1e21_V_per_m2": 3.27, "asymmetry": 0.82}, "C2": {"Vzz_1e21_V_per_m2": 4.01, "asymmetry": 0.62}, "C3": {"Vzz_1e21_V_per_m2": 4.03, "asymmetry": 0.59}, "C4": {"Vzz_1e21_V_per_m2": -3.42, "asymmetry": 0.05}, "C5": {"Vzz_1e21_V_per_m2": 3.41, "asymmetry": 0.11}, "O": {"Vzz_1e21_V_per_m2": -13.6, "asymmetry": 0.69, "isotope": "17O", "quadrupole_coupling_size_MHz": 8.41, "highest_NQR_line_MHz": 2.34}, "N1": {"Vzz_1e21_V_per_m2": -7.97, "asymmetry": 0.27, "isotope": "14N", "quadrupole_coupling_size_MHz": 3.94, "highest_NQR_line_MHz": 3.22}, "N2": {"Vzz_1e21_V_per_m2": -8.48, "asymmetry": 0.27, "isotope": "14N", "quadrupole_coupling_size_MHz": 4.19, "highest_NQR_line_MHz": 3.42}, "N3": {"Vzz_1e21_V_per_m2": -4.02, "asymmetry": 0.05, "isotope": "14N", "quadrupole_coupling_size_MHz": 1.99, "highest_NQR_line_MHz": 1.52}, "H1": {"Vzz_1e21_V_per_m2": 2.7, "asymmetry": 0.06, "isotope": "2H", "quadrupole_coupling_size_MHz": 0.186, "highest_NQR_line_MHz": 0.143}, "H2": {"Vzz_1e21_V_per_m2": 2.7, "asymmetry": 0.17, "isotope": "2H", "quadrupole_coupling_size_MHz": 0.186, "highest_NQR_line_MHz": 0.148}, "H3": {"Vzz_1e21_V_per_m2": 3.69, "asymmetry": 0.11, "isotope": "2H", "quadrupole_coupling_size_MHz": 0.255, "highest_NQR_line_MHz": 0.199}, "H4": {"Vzz_1e21_V_per_m2": 2.75, "asymmetry": 0.04, "isotope": "2H", "quadrupole_coupling_size_MHz": 0.19, "highest_NQR_line_MHz": 0.144}, "H5": {"Vzz_1e21_V_per_m2": 2.73, "asymmetry": 0.05, "isotope": "2H", "quadrupole_coupling_size_MHz": 0.189, "highest_NQR_line_MHz": 0.144}, "H6": {"Vzz_1e21_V_per_m2": 2.81, "asymmetry": 0.04, "isotope": "2H", "quadrupole_coupling_size_MHz": 0.194, "highest_NQR_line_MHz": 0.147}, "Se": {"Vzz_1e21_V_per_m2": 56.6, "asymmetry": 0.03}}}, "ground_state": {"method": "r²SCAN+rVV10", "program": "dft", "energy_above_hull_meV_per_atom": 227, "magnetic_order": "antiferromagnetic", "kind_of_order_is_decided_in_this_method": false}, "notes_on_the_results": {"notes": ["By Löwdin's projections, Mn's d orbitals hold 5.21 electrons, and dxy + dx²−y² − (dxz + dyz)/2 − dz² is +0.01, with z along the axis of Vzz. These counts move charge from anions to cations, so they compare only between sites with like neighbours, and to about 0.03 electron. A positive imbalance makes Vzz more positive, but uneven p orbitals, which aren't counted, often outweigh it.", "Where the asymmetry is near 1, Vzz's sign and axis say little.", "The remaining notes are on the crystal's structure and ground state.", "Its volume ends 5% smaller than in the measured structure from which it began. The calculation leaves out thermal and zero-point expansion.", "The magnetic order is undecided, since the lowest states are too close to rank with confidence. The spins lie 7.0 Å or more apart and hardly couple, so they would be paramagnetic at all but the lowest temperatures."]}, "run_times": {"this_property": ["r²SCAN+rVV10 single point with electric field gradients (66 atoms, 48 k-points, spin-polarised): 3.4 min on 16 vCPUs (Intel Xeon).", "r²SCAN+rVV10 single point (66 atoms, 48 k-points, spin-polarised): 97 s on 16 vCPUs (AMD EPYC).", "Together these used 80 vCPU-minutes."]}}